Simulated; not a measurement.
{"formula": "NaAgCdCl4", "space_group": "Imma", "property": "spin–orbit splittings at the band edges", "method": {"name": "r²SCAN with spin–orbit coupling", "program": "dft", "known_error": "In our tests on 11 semiconductors with no atom heavier than tellurium, r²SCAN's split-off energies were typically 5% under the measured ones (in Carrier and Wei, arXiv:cond-mat/0403409), while its gaps are usually too narrow, and its spin splittings have had only one test against measurement (Sakano et al., arXiv:1205.3005)."}, "notes": ["The bands, and so the gap, were made self-consistent with spin–orbit coupling, with no atom moved.", "The crystal has an inversion, which with time reversal keeps every level twofold, so no band's spins are split.", "Coordinates of k are in the reciprocal axes of the conventional cell.", "The remaining notes are on the crystal's structure and ground state.", "r²SCAN+rVV10 puts Cu's and Ag's filled d levels too high, so such a compound's gap is typically 1 to 2 eV too narrow, and can close."], "structure": {"cell": {"a": 7.769, "b": 7.943, "c": 11.141}, "sites": [["Na", "4c", 0.25, 0.25, 0.25], ["Ag", "4e", 0, 0.25, 0.6404], ["Cd", "4a", 0, 0, 0], ["Cl", "8h", 0, 0.0137, 0.2306], ["Cl", "8i", 0.2324, 0.25, 1.0004]], "relaxed_in": "r²SCAN+rVV10", "starting_structure": "a calculated one from the Alexandria database"}, "values": {"r²SCAN_gap_without_the_coupling_eV": 2.99, "r²SCAN_gap_with_the_coupling_eV": 2.92, "valence_top_at": "zone-boundary point k = (0.5, 0, 0.5)", "conduction_bottom_at": "Γ", "valence_spin_splitting_meV": 0, "valence_spin_splitting_coefficient_α_eV_Å": 0, "conduction_spin_splitting_meV": 0, "conduction_spin_splitting_coefficient_α_eV_Å": 0}, "ground_state": {"method": "r²SCAN+rVV10", "program": "dft", "energy_above_hull_meV_per_atom": 23, "magnetic_order": "none"}, "notes_on_the_results": {"notes": ["Without the coupling, neither edge is a threefold level that lies clear of the other bands, so no split-off energy is given."]}, "run_times": {"this_property": ["r²SCAN single point, 2 runs (14 atoms): 6 s (3×3×3 k-mesh) and 9 s (5×5×5 k-mesh) on 4 vCPUs (AMD EPYC).", "r²SCAN single point with band energies (14 atoms, 3×3×3 k-mesh, bands at 45 k-points): 4 s on 16 vCPUs (AMD EPYC).", "r²SCAN single point with band energies (14 atoms, 3×3×3 k-mesh, bands at 11 k-points): 7 s on 4 vCPUs (Intel Xeon).", "r²SCAN+SOC single point with band energies (14 atoms, 3×3×3 k-mesh, with a search for the band edges over many further k-points): 12 s on 16 vCPUs (Intel Xeon).", "Together these used 5.7 vCPU-minutes."]}}